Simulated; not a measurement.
{"formula": "YbPO4", "space_group": "I4_1/amd", "property": "relaxed structure and ground state", "method": {"name": "PBE+D3", "program": "dft", "in_general": "The crystal is relaxed with density functional theory in a plane-wave PAW code, using PBE+D3, with spin. That is PBE, a GGA functional, with the D3(BJ) correction for dispersion forces. DFT starts from a learned potential's guess (PET-MAD or PET-OMat) where that lies near the starting structure, and from the starting structure too where the guess goes far. A few collinear magnetic orders are tried wherever a moment survives, and the relaxation keeps the starting symmetry unless such an order lowers it. All this is at 0 K, for perfectly ordered crystals, without zero-point energy, spin–orbit coupling or a Hubbard U.", "caveats": ["The ground state's runs didn't search the filling of the open d or f shell, so a state of lower energy, perhaps with a gap, may have been missed."]}, "notes": ["Yb's 4f electrons are in the valence. Functionals often place such levels poorly, and we haven't tested PBE+D3 on them."], "values": {"volume_Å3_per_atom": 11.84, "density_g_per_cm3": 6.26, "formation_energy_eV_per_atom": -2.781, "band_gap_eV": 0.0, "magnetic_order": "ferromagnetic", "net_spin_moment_μB_per_formula_unit": 1.0, "largest_atomic_spin_moment_μB": 0.82}, "structure": {"origin_choice": 2, "cell": {"a": 6.866, "c": 6.027}, "sites": [["Yb", "4a", 0, 0.75, 0.125], ["P", "4b", 0, 0.25, 0.375], ["O", "16h", 0, 0.0737, 0.2143]], "relaxed_in": "PBE+D3", "starting_structure": "a measured one from the Crystallography Open Database", "before_relaxation": {"space_group": "I4_1/amd", "origin_choice": 2, "cell": {"a": 6.809, "c": 5.964}, "sites": [["Yb", "4a", 0, 0.75, 0.125], ["P", "4b", 0, 0.25, 0.375], ["O", "16h", 0, 0.074, 0.215]]}}, "measured": ["Measured at an unlisted temperature: a = 6.809 Å and c = 5.964 Å (Ni et al., American Mineralogist 80, 21, 1995; COD 9001660). The relaxed volume is 2.8% larger. In the measured cell, the relaxed fractional coordinates put every atom within 0.01 Å of its measured place."], "notes_on_the_results": {"notes": ["Relaxed YbPO₄: space group I4_1/amd, 12 atoms in the primitive cell, 11.84 Å³ per atom, 6.26 g/cm³", "Neighbours: Yb has 8 O (4 at 2.29 and 4 at 2.38 Å) [distorted YbO₈ triangular dodecahedron]. P has 4 O at 1.55 Å. O has 1 P at 1.55 Å and 2 Yb at 2.29 and 2.38 Å. The shortest Yb–Yb distance is 3.75 Å.", "Formation energy: −2.781 eV per atom, from fcc Yb (space group Fm-3m), black P (space group Cmce; measured enthalpies start from red P or else from white P, which lies higher) and O₂ molecules.", "Magnetism: ferromagnetic, with a net moment of 1.00 μB per formula unit (μ₀M = 0.164 T). The moments within atomic spheres, whose radii are about 0.4 of each atom's shortest bond and so grow with it, are Yb 0.82, O 0.04 μB.", "This is the lowest state found from 12 collinear starts. On the structure relaxed from parallel spins, rougher runs with fewer k-points give the states these energies in meV per Yb, by the share of Yb–Yb pairs that are opposed: parallel, 0; 1/4 at 3.75 Å, 1/4 at 5.68 Å and half at 5.71 Å, +11.6; 1/4 at 3.75 Å, 3/4 at 5.68 Å and half at 5.71 Å, +18.6; half at 3.75 Å, half at 5.68 Å and all at 5.71 Å, +22; all at 3.75 Å, all at 5.68 Å and none at 5.71 Å, +49. An order that turns over less often, as with two layers up and two down, or unevenly, as with one spin in four, lies closer to parallel spins, at +11.6 meV per Yb in the rougher runs, but isn't counted as the best other state. The list leaves out further states, from +26 up.", "Band gap (PBE+D3): none, so it is a metal. The density of states at the Fermi level, averaged over about 0.1 eV, is 1.43 per eV per atom. Its spin polarisation is 100%, in favour of the minority spin. It is a half-metal: the majority spin has a gap of 6.02 eV, with the Fermi level 0.43 eV above the gap's lower edge."]}, "run_times": {"this_calculation": ["PBE+D3 single point, 14 runs: from 2 s (12 atoms, 5×5×5 k-mesh, light settings) to 98 s (24 atoms, 72 k-points, spin-polarised, light settings) on 4 vCPUs (AMD EPYC), summing to 6.2 min.", "PBE+D3 single point, 5 runs (spin-polarised, light settings): from 17 s (24 atoms, 108 k-points) to 49 s (48 atoms, 48 k-points) on 16 vCPUs, summing to 2.3 min.", "PBE+D3 relaxation, 2 runs (12 atoms, 256 k-points, spin-polarised): 32 s (7 steps) and 36 s (10 steps) on 16 vCPUs.", "PBE+D3 single point with band energies (12 atoms, 9×9×9 k-mesh, bands at 150 k-points, spin-polarised): 10 s on 16 vCPUs (AMD EPYC).", "PBE+D3 single point with band energies (12 atoms, 9×9×9 k-mesh, bands at 8 k-points, spin-polarised): 24 s on 4 vCPUs (AMD EPYC).", "s-dftd3, D3 dispersion energies at several volumes (12 atoms): 1 s on 4 vCPUs (AMD EPYC).", "Together these used 84 vCPU-minutes."]}}